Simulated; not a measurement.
{"formula": "FrGa3I8", "space_group": "C2/m", "property": "relaxed structure and formation energy", "method": {"name": "r²SCAN+rVV10", "program": "our DFT code", "known_error": "On compounds with a large volume per atom in our tests, it missed measured formation enthalpies by 0.06 eV per atom and volumes by 1.7% on average."}, "notes": ["A learned potential took the relaxation's first steps, and DFT finished it. No distortion of lower symmetry was looked for, except any that an order of spins or orbitals brings, so the crystal may be unstable against one.", "The values with spin–orbit coupling rest on a further run, with no atom moved. All the others leave it out. In our tests on six compounds, our DFT code and VASP differed by 0.01 eV per atom on average in the coupling's effect on the formation energy.", "The hull is built from a list of measured and predicted phases of these elements, in the same method. Most of those were relaxed by a learned potential and then loosely by DFT, which in a few left the potential's cell as it was.", "A label such as Ga1 counts that element's sites, in the structure's order.", "Our list of phases has no other structure of this formula, so none was compared.", "Nearly all the compounds of Fr from which the hull is built are copies of like elements' compounds, so a missing competing phase is likelier than usual.", "Francium has no stable isotope, so this crystal is radioactive.", "The gap of a halide in r²SCAN+rVV10 is typically 25 to 35% too narrow, by our tests."], "values": {"formation_energy_eV_per_atom": -0.705, "energy_above_hull_meV_per_atom": 52, "band_gap_eV": 2.04, "gap_is_direct": false, "least_direct_gap_eV": 2.28, "density_g_per_cm3": 4.39, "volume_Å3_per_atom": 45.63, "magnetic_order": "none", "formation_energy_with_spin_orbit_eV_per_atom": -0.693, "band_gap_with_spin_orbit_eV": 2.01, "least_direct_gap_with_spin_orbit_eV": 2.22, "dimensions_of_bonding": 3, "is_polar": false, "nearest_neighbours_Å": {"Ga–I": 2.54, "Fr–I": 3.89}, "neighbours": {"Fr": "10 I (4 at 3.89, 2 at 4.19 and 4 at 4.70 Å)", "Ga1": "6 I (2 at 3.19 and 4 at 3.29 Å) [GaI₆ octahedron, angles 82 to 98°]", "Ga2": "4 I (1 at 2.54, 1 at 2.56 and 2 at 2.58 Å) [GaI₄ tetrahedron, angles 105 to 115°]", "I1": "2 Ga at 2.54 and 3.19 Å (124° apart)", "I2": "1 Ga at 2.56 Å and 3 Fr (1 at 4.19 and 2 at 4.70 Å)", "I3": "2 Ga at 2.58 and 3.29 Å (119° apart) and 1 Fr at 3.89 Å"}, "lowest_mixture_of_other_formulas": [{"formula": "FrGaI3", "space_group": "P2_1/c", "share_of_atoms": 0.417, "formation_energy_eV_per_atom": -1.083, "structure_is_by_analogy": true}, {"formula": "GaI3", "space_group": "P2_1/c", "share_of_atoms": 0.333, "formation_energy_eV_per_atom": -0.543, "structure_is_from": "the Materials Project"}, {"formula": "GaI2", "space_group": "C2/m", "share_of_atoms": 0.25, "formation_energy_eV_per_atom": -0.499, "structure_is_by_analogy": true}], "energy_above_that_mixture_meV_per_atom": 52}, "structure": {"cell": {"a": 11.866, "b": 8.409, "c": 11.179, "beta": 100.93}, "sites": [["Fr", "2a", 0, 0, 0], ["Ga", "2c", 0, 0, 0.5], ["Ga", "4i", 0.416, 0, 0.7197], ["I", "4i", 0.2722, 0, 0.5198], ["I", "4i", 0.328, 0, 0.9121], ["I", "8j", 0.0498, 0.2572, 0.7255]], "relaxed_in": "r²SCAN+rVV10", "before_relaxation": {"source": "a guess, made by putting other elements into another crystal's structure, with its cell estimated from like compounds, by learned potentials and a fit to DFT's volumes", "space_group": "C2/m", "cell": {"a": 12.275, "b": 8.377, "c": 11.412, "beta": 97.12}, "sites": [["Fr", "2a", 0, 0, 0], ["Ga", "2c", 0, 0, 0.5], ["Ga", "4i", 0.4075, 0, 0.7229], ["I", "4i", 0.2724, 0, 0.5334], ["I", "4i", 0.3201, 0, 0.9165], ["I", "8j", 0.0366, 0.2546, 0.723]]}}, "notes_on_the_results": {"notes": ["Through its 6 I, Ga1 shares corners with 6 Ga (Ga–I–Ga 119 to 124°). Through its 4 I, Ga2 shares corners with 3 Ga (Ga–I–Ga 119 to 124°). That count leaves out Fr.", "The formation energy is relative to bcc Fr (a calculated form, as the solid has never been made), α-Ga and solid I₂.", "The GaI₂ in the mixture lies 15 meV per atom below a measured form, which is in space group R3c (COD 1537330).", "The relaxed crystal is itself among the listed phases, one built by analogy with a form of CsGa₃I₈.", "No moments survive from a start with parallel spins.", "The band gap is indirect, from a point near k = (0, 0.4, 0) to the zone-boundary point k = (1, 0, −0.5). The least direct gap lies at the zone-boundary point k = (0, 0, 0.5). Here k is in the reciprocal axes of the conventional cell."]}, "run_times": {"relaxation_and_ground_state": ["The learned potential PET-MAD, first guess at the structure, which DFT may not use (12 atoms): 9 s on 4 vCPUs (AMD EPYC).", "Our DFT code, r²SCAN+rVV10 single point, 2 runs (12 atoms): 60 s (16 k-points) and 2.8 min (18 k-points, spin-polarised) on 4 vCPUs (Intel Xeon).", "Our DFT code, r²SCAN+rVV10 relaxation, 3 runs (12 atoms): from 31 s (18 k-points, 2 steps) to 4.2 min (18 k-points, 16 steps) on 16 vCPUs (Intel Xeon), summing to 5.9 min.", "Our DFT code, r²SCAN+rVV10 single point with band energies, 2 runs (12 atoms, 18 k-points): 31 s (bands at 40 k-points) and 48 s (bands at 56 k-points) on 16 vCPUs (Intel Xeon).", "Our DFT code, r²SCAN+rVV10+SOC single point with band energies (12 atoms, 16 k-points, bands at 11 k-points): 2.0 min on 16 vCPUs (Intel Xeon).", "Together these used 2.7 vCPU-hours."]}}